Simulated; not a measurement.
{"formula": "La5FeRe3O16", "space_group": "P-1", "property": "effective masses", "method": {"name": "r²SCAN+U without spin–orbit coupling or phonons, as the bare bands' conductivity masses, averaged over each edge's carriers at 300 K", "program": "The DFT code and BoltzTraP2 26.3.1"}, "notes": ["A carrier's mass is the harmonic mean over directions.", "The distance to the next band is the least at one k-point, among the states within 0.1 eV of the edge.", "A density-of-states mass is that of one band with both spins which would hold as many carriers.", "Spin–orbit coupling on its heavy atoms can change the masses markedly.", "The moments are held in their order, which a real crystal may have lost at 300 K. Another order, even of nearly the same energy, can halve or double a heavy mass.", "These masses can depend strongly on the U, and with the same U two codes differed by a quarter in one of our tests. Real carriers in such a crystal may hop as small polarons, which are left out.", "Coordinates of k are in the reciprocal axes of the conventional cell.", "The remaining notes are on the crystal's structure and ground state.", "The magnetic orders were compared without spin–orbit coupling, which is strong on Re, and can change which is lowest.", "r²SCAN+U can choose the wrong magnetic order, or give one to a crystal that really has none."], "caution": "Some of these results are doubtful; see the notes after them.", "structure": {"cell": {"a": 5.638, "b": 5.635, "c": 10.271, "alpha": 93.43, "beta": 93.66, "gamma": 90.18}, "sites": [["La", "1a", 0, 0, 0], ["La", "2i", 0.0247, 0.5136, 0.698], ["La", "2i", 0.4959, 0.9677, 0.2946], ["Fe", "1h", 0.5, 0.5, 0.5], ["Re", "1b", 0, 0, 0.5], ["Re", "2i", 0.4446, 0.4449, 0.1037], ["O", "2i", 0.0738, 0.0725, 0.684], ["O", "2i", 0.1948, 0.6976, 0.5029], ["O", "2i", 0.2227, 0.2264, 0.1738], ["O", "2i", 0.2342, 0.7035, 0.1339], ["O", "2i", 0.283, 0.1798, 0.4646], ["O", "2i", 0.302, 0.7714, 0.8664], ["O", "2i", 0.306, 0.3099, 0.9359], ["O", "2i", 0.4539, 0.4546, 0.7032]], "relaxed_in": "r²SCAN+U (U = 2.5 eV on Fe)", "starting_structure": "a measured one from the Crystallography Open Database"}, "values": {"electron_mass_mₑ": 7.7, "electron_masses_by_direction_mₑ": {"at 10° from the normal to the bc plane": 4.7, "at 18° from b": 9.2, "at 16° from the normal to the ab plane": 15}, "electron_density_of_states_mass_mₑ": 6.2, "effective_density_of_conduction_states_at_300_K_per_cm3": 3.9e+20, "conduction_bottom_at": "near k = (0.36, 0.24, −0.51)", "distance_to_the_next_conduction_band_of_its_spin_eV": 0.01, "distance_to_the_conduction_bottom_of_the_other_spin_eV": 0.05, "hole_mass_mₑ": 5.8, "hole_masses_by_direction_mₑ": {"at 5° from [1−11]": 4.4, "at 18° from [1−1−1]": 5.5, "at 10° from [110]": 9.3}, "hole_density_of_states_mass_mₑ": 2.8, "effective_density_of_valence_states_at_300_K_per_cm3": 1.2e+20, "valence_top_at": "zone-boundary point k = (0.5, 0.5, −0.5)", "distance_to_the_next_valence_band_of_its_spin_eV": 0.1, "distance_to_the_valence_top_of_the_other_spin_eV": 0.27}, "ground_state": {"method": "r²SCAN+U", "program": "dft", "energy_above_hull_meV_per_atom": 16, "magnetic_order": "ferrimagnetic", "kind_of_order_is_decided_in_this_method": false}, "notes_on_the_results": {"notes": ["HSE06 puts the conduction bottom at zone-boundary point k = (0, 0, 0.5), so the electrons' masses may differ from these.", "The gap of these bands, 0.47 eV, is well under HSE06's, 1.45, but HSE06 can overstate the gaps of such compounds, so either may be the nearer.", "The real crystal may be a metal, without these band edges.", "The remaining notes are on the crystal's structure and ground state.", "The magnetic order is undecided, since the lowest states are too close to rank with confidence.", "The crystal has moments on Re, which has no U, and in our tests on such compounds the gap in r²SCAN+U was typically a third of HSE06's."], "on_the_method": {"known_error": "We have no test on magnets or on bands as narrow as its electrons' and holes', whose masses depend strongly on the functional and the U, and whose real carriers often hop as small polarons."}}, "run_times": {"this_property": ["r²SCAN+U single point with band energies, 6 runs (25 atoms, 128 k-points, spin-polarised): from 44 s (bands at 1 k-point) to 3.0 min (bands at 320 k-points) on 16 vCPUs (AMD EPYC), summing to 9.8 min.", "BoltzTraP2, band interpolation and Boltzmann transport (25 atoms, 9 bands, 353 irreducible k-points): 9 s on 4 vCPUs (Intel Xeon).", "Together these used 2.6 vCPU-hours."]}}